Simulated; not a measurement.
{"formula": "K2Zn2MnS4", "space_group": "C2/m", "property": "effective masses", "method": {"name": "r²SCAN without spin–orbit coupling or phonons, as the bare bands' conductivity masses, averaged over each edge's carriers at 300 K", "program": "The DFT code and BoltzTraP2 26.3.1", "known_error": "We have no test on magnets, whose masses depend strongly on the functional."}, "notes": ["A carrier's mass is the harmonic mean over directions.", "The distance to the next band is the least at one k-point, among the states within 0.1 eV of the edge.", "The moments are held in their order, which a real crystal may have lost at 300 K. Another order, even of nearly the same energy, can halve or double a heavy mass.", "Values are capped at 50 mₑ. A heavier mass is only rough, and the interpolation's noise can make it far too light.", "The remaining notes are on the crystal's structure and ground state.", "r²SCAN can choose the wrong magnetic order, or give one to a crystal that really has none."], "caution": "The crystal's structure or ground state is in some doubt; see the notes after the results.", "values": {"electron_mass_mₑ": 2.2, "electron_masses_by_direction_mₑ": {"along b": 0.85, "at 9° from c": 10, "at 9° from the normal to the bc plane": 13}, "electron_density_of_states_mass_mₑ": 2.4, "effective_density_of_conduction_states_at_300_K_per_cm3": 9.6e+19, "distance_to_the_next_conduction_band_of_its_spin_eV": 0.1, "hole_mass_mₑ": 1.1, "hole_masses_by_direction_mₑ": {"along b": 0.35, "at 24° from [101]": "over 50", "at 15° from [10−1]": "over 50"}, "hole_density_of_states_mass_mₑ": 3.9, "effective_density_of_valence_states_at_300_K_per_cm3": 1.9e+20, "distance_to_the_next_valence_band_of_its_spin_eV": 1.21}, "structure": {"cell": {"a": 15.022, "b": 3.807, "c": 7.348, "beta": 108.2}, "sites": [["K", "4i", 0.1232, 0, 0.537], ["Zn", "4i", 0.3297, 0, 0.0141], ["Mn", "2a", 0, 0, 0], ["S", "4i", 0.211, 0, 0.1828], ["S", "4i", 0.4789, 0, 0.2188]], "relaxed_in": "r²SCAN", "starting_structure": "a calculated one from the Alexandria database"}, "ground_state": {"method": "r²SCAN", "program": "dft", "energy_above_hull_meV_per_atom": 40, "magnetic_order": "antiferromagnetic"}, "notes_on_the_results": {"notes": ["Holes: 0.35 mₑ along b, 110 at 24° from [101] and 4800 at 15° from [10−1], with a harmonic mean of 1.05. Their density-of-states mass, with all bands and valleys, is 3.88 mₑ. At the edge's own wavevector, the next band of its spin lies 1.39 eV lower. Among the states within 0.1 eV of the edge, that vertical distance falls to about 1.21 eV.", "The magnetic cell is twice as large as the crystal's primitive cell. That folds the bands, so the next band can be the same one, brought from another wavevector.", "The remaining notes are on the crystal's structure and ground state.", "Without a U, the gap in r²SCAN of a compound with moments on an open d shell can be several times too narrow."]}, "run_times": {"this_property": ["r²SCAN single point with band energies, 5 runs (18 atoms, 120 k-points, spin-polarised): from 28 s (bands at 43 k-points) to 79 s (bands at 320 k-points) on 16 vCPUs (Intel Xeon), summing to 5.2 min.", "BoltzTraP2, band interpolation and Boltzmann transport (18 atoms, 8 bands, 509 irreducible k-points): 6 s on 4 vCPUs (AMD EPYC).", "Together these used 84 vCPU-minutes."]}}